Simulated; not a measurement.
{"formula": "InGaN2", "space_group": "Pmc2_1", "property": "quasiparticle band gap", "method": {"name": "G₀W₀ from r²SCAN, without phonons or spin–orbit coupling, but for the values that name the coupling", "program": "dft", "known_error": "In our tests on 16 semiconductors with heavy atoms, none an oxide, G₀W₀ from r²SCAN missed the measured band gap by 0.2 eV on average without spin–orbit coupling, and by 0.13 with it."}, "notes": ["For the gap with spin–orbit coupling, each band edge is moved as the coupling moves it in r²SCAN.", "The DFT code gives the quasiparticle levels, and our own scripts extrapolate them in plane waves and k-points and interpolate them onto a denser mesh of k-points."], "values": {"band_gap_eV": 1.65, "gap_type": "direct", "valence_top_at": "Γ", "conduction_bottom_at": "Γ", "least_direct_gap_eV": 1.65, "numerical_error_eV": 0.07, "quasiparticle_weight_at_valence_top": 0.75, "quasiparticle_weight_at_conduction_bottom": 0.79, "gap_between_the_same_states_in_r²SCAN_eV": 0.85, "gap_between_the_same_states_with_bare_exchange_eV": 7.4, "band_gap_with_spin_orbit_eV": 1.65, "least_direct_gap_with_spin_orbit_eV": 1.65}, "measured": ["Measured on In0.5Ga0.5N (alloy, wurtzite, P63mc): band gap 1.75 eV (film, 295 K, optical absorption)."], "structure": {"cell": {"a": 3.344, "b": 5.855, "c": 5.452}, "sites": [["In", "2a", 0, 0.1736, 0], ["Ga", "2b", 0.5, 0.3394, 0.499], ["N", "2a", 0, 0.1838, 0.6014], ["N", "2b", 0.5, 0.3573, 0.1423]], "relaxed_in": "r²SCAN", "starting_structure": "an ordered model of a disordered alloy, made by putting other elements into a structure from the Materials Project or the Crystallography Open Database and relaxing it with the learned potential PET-OMat"}, "ground_state": {"method": "r²SCAN", "program": "dft", "energy_above_hull_meV_per_atom": 33, "band_gap_eV": 0.85, "magnetic_order": "none"}, "notes_on_the_results": {"notes": ["On 160 k-points, with the screening and the empty bands cut off at 100 eV, G₀W₀'s gap is an unconverged 1.35 eV. Extrapolating the mesh, from 96 and 160 points, changes that by +0.06 eV. Extrapolating the basis, by runs with harder PAW files and cutoffs of up to 400 eV on a coarser mesh, and by a remainder that is fitted to higher cutoffs in small cells, changes it by +0.24 eV. The numerical error is about ±0.07 eV, mostly from the basis.", "Spin–orbit coupling changes r²SCAN's gap by under 0.02 eV."]}, "run_times": {"this_property": ["G₀W₀@r²SCAN quasiparticle energies with their ground state, 4 runs (8 atoms): from 8 s (4 k-points, 278 bands, 100 eV screening cutoff) to 71 s (96 k-points, 278 bands, 100 eV screening cutoff) on 4 vCPUs, summing to 2.3 min.", "G₀W₀@r²SCAN quasiparticle energies with their ground state, 2 runs (8 atoms): 30 s (160 k-points, 278 bands, 100 eV screening cutoff) and 38 s (4 k-points, 1,991 bands, 400 eV screening cutoff) on 16 vCPUs (AMD EPYC).", "r²SCAN single point with band energies (8 atoms, 224 k-points, bands at 59 k-points): 12 s on 4 vCPUs (AMD EPYC).", "r²SCAN+SOC single point with band energies (8 atoms, 144 k-points, with a search for the band edges over many further k-points): 9 s on 16 vCPUs (AMD EPYC).", "Together these used 31 vCPU-minutes."]}}